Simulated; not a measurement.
{"formula": "Sr2Zn5Ge", "space_group": "Cmcm", "property": "electric field gradients and quadrupole couplings", "method": {"name": "r²SCAN", "program": "dft", "known_error": "In our tests on 74 crystals, none a known magnet or with a U, 83 quadrupole couplings lay typically 10% from the measured ones, but small ones can be far off, and in four salts with nearly degenerate d orbitals Fe's Mössbauer splittings were mostly 1.6 to 3 times too large."}, "notes": ["The gradients are for atoms at rest. Vzz is the tensor's principal value of largest size. A coupling is the size of eQVzz/h, for the isotope's tabulated quadrupole moment Q (Stone, IAEA, INDC(NDS)-0833, 2021). A site's number counts its element's sites in the structure's order.", "The gradients are those of the magnetic state, whose order, uneven filling of the orbitals or slight distortion can give a site a gradient or an asymmetry that the structure's symmetry forbids. Where it makes a site's atoms differ, the largest is given. An NQR line leaves out the hyperfine field of that order, which would split it."], "caution": "Some of these results are doubtful; see the notes after them.", "values": {"sites": {"Sr1": {"Vzz_1e21_V_per_m2": -3.04, "asymmetry": 0.63, "isotope": "87Sr", "quadrupole_coupling_size_MHz": 22.4, "highest_NQR_line_MHz": 3.61}, "Sr2": {"Vzz_1e21_V_per_m2": -2.35, "asymmetry": 0.26, "isotope": "87Sr", "quadrupole_coupling_size_MHz": 17.4, "highest_NQR_line_MHz": 2.88}, "Zn1": {"Vzz_1e21_V_per_m2": 3.43, "asymmetry": 0.11, "Vzz_axis": "along a", "isotope": "67Zn", "quadrupole_coupling_size_MHz": 10.1, "highest_NQR_line_MHz": 3.03}, "Zn2": {"Vzz_1e21_V_per_m2": 2.78, "asymmetry": 0.17, "Vzz_axis": "towards a neighbouring Zn", "isotope": "67Zn", "quadrupole_coupling_size_MHz": 8.21, "highest_NQR_line_MHz": 2.45}, "Zn3": {"Vzz_1e21_V_per_m2": 3.46, "asymmetry": 0.3, "Vzz_axis": "towards a neighbouring Zn", "isotope": "67Zn", "quadrupole_coupling_size_MHz": 10.2, "highest_NQR_line_MHz": 3.01}, "Ge": {"Vzz_1e21_V_per_m2": -5.84, "asymmetry": 0.05, "isotope": "73Ge", "quadrupole_coupling_size_MHz": 27.7, "highest_NQR_line_MHz": 4.61}}}, "structure": {"cell": {"a": 4.588, "b": 16.39, "c": 9.015}, "sites": [["Sr", "4a", 0, 0, 0], ["Sr", "4c", 0, 0.2027, 0.25], ["Zn", "4c", 0, 0.4053, 0.25], ["Zn", "8f", 0, 0.1853, 0.6096], ["Zn", "8f", 0, 0.3482, 0.5153], ["Ge", "4c", 0, 0.5612, 0.25]], "relaxed_in": "r²SCAN", "starting_structure": "a calculated one from the Alexandria database"}, "ground_state": {"method": "r²SCAN", "program": "dft", "energy_above_hull_meV_per_atom": 69, "magnetic_order": "ferromagnetic", "kind_of_order_is_decided_in_this_method": false}, "notes_on_the_results": {"notes": ["At Sr1, Sr2 and Ge, a coarser mesh of k-points may change the gradient by up to a quarter, or by 0.04 × 10²¹ V/m² where it is small.", "The remaining notes are on the crystal's structure and ground state.", "The magnetic order is undecided, since no order with opposed spins was tried. DFT often gives a metal weak moments that the real one lacks, so this one's may not be real."]}, "run_times": {"this_property": ["r²SCAN single point with electric field gradients, 2 runs (16 atoms, spin-polarised): 69 s (270 k-points) and 1.8 min (600 k-points) on 16 vCPUs (AMD EPYC)."]}}